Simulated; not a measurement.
{"formula": "Zn3As2", "space_group": "P4_2/nmc", "property": "the gap and the moments in a hybrid functional", "method": {"name": "a hybrid functional, starting from the crystal as relaxed in r²SCAN", "program": "dft", "settings": {"hybrid": "B3LYP"}, "run_in": "B3LYP", "as_run": ["The DFT code calculated the crystal as relaxed in r²SCAN, with no atom moved, in B3LYP, which has 20% exact exchange at every range, with parameters fitted to molecules."], "in_general": "Bands and any moments are made self-consistent in the hybrid from the ground state's magnetic order, with atoms held and without spin–orbit coupling. The less a crystal screens, the more exact exchange it needs. In our tests against 125 nonmagnetic solids' measured gaps, HSE06 was mostly nearer where PBE0 gave under 5 eV, which averaged 0.5 too wide. PBE0 was nearer above. Beyond 6.5 eV both fell short. The DFT code gives the levels and the moments, and our own scripts find the band edges among them."}, "notes": ["The DFT code calculated the crystal as relaxed in r²SCAN, with no atom moved, in B3LYP, which has 20% exact exchange at every range, with parameters fitted to molecules."], "values": {"band_gap_by_B3LYP_in_eV": 0.82}, "structure": {"origin_choice": 2, "cell": {"a": 8.316, "c": 11.736}, "sites": [["Zn", "8g", 0.25, 0.0302, 0.136], ["Zn", "8g", 0.25, 0.5029, 0.3951], ["Zn", "8g", 0.25, 0.5285, 0.8607], ["As", "4c", 0.75, 0.25, 0.0022], ["As", "4d", 0.25, 0.25, 0.4962], ["As", "8f", 0.002, 0.998, 0.25]], "relaxed_in": "r²SCAN", "starting_structure": "a calculated one from the Materials Project"}, "notes_on_the_results": {"notes": ["Band gap (B3LYP): 0.82 eV, direct, at Γ. r²SCAN's own gap is 0.22 eV, and direct."]}, "run_times": {"this_calculation": ["B3LYP single point (40 atoms, 8 k-points): 4.1 min on 32 vCPUs (Intel Xeon).", "B3LYP single point with band energies (40 atoms, 8 k-points, bands at 3 k-points): 6.3 min on 32 vCPUs (Intel Xeon).", "Together these used 5.6 vCPU-hours."]}}